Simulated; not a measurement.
{"formula": "CsPu3F9", "space_group": "P-6m2", "property": "orbital make-up of the electronic states", "method": {"name": "r²SCAN+U (U = 1 eV on Pu), with Löwdin's projections of the states", "program": "dft", "known_error": "We haven't tested it with a U on an f shell, and without a U another choice of orbitals often changes a share by 10 to 60% of itself, and typically moves a centre by 0.1 eV, or by 0.3 for an early metal's d and 0.7 for a metal's p."}, "notes": ["The DFT code projects the states on free atoms' orbitals, made orthogonal by Löwdin's method, and our own script averages over energy, so counts and shares are approximate.", "A shell's centre is the mean energy of the middle 80% of its filled states, over all its element's atoms, and its marks are the means around their 10% and 90% points. Its count includes its share of the bonds, so a formally empty shell has one too.", "What a shell has below the lowest energy that is counted, as in the 2s bands of N, O and F, is left out, so its count can be short.", "Energies are from the valence-band top, and states are counted down to −12 eV, or −17 for Cs 5p. A shell may have gaps between its marks, so its centre is a mean and needn't be a level. Weight in a distant band can pull a mark far out, and the centre too.", "The U lowers the filled states of the shell that it acts on and raises the empty ones, so these figures depend on its size.", "In reality the 5f states of Pu are much changed by spin–orbit coupling and by correlation, which are left out, so their figures are only a rough guide.", "The shares of the highest filled and the lowest empty state are means over any states that are degenerate with them. Those within 0.3 eV can differ, since a flatter band nearby can outweigh that state.", "The rest of the states lies in shells that aren't named, such as most elements' outer s, or in no orbital, as between the atoms. Most metals' empty p shells aren't projected on, so their neighbours' counts and shares take in part of that weight.", "The empty d shell of Cs isn't projected on, so the other atoms' shares take in part of that weight.", "The d shell of Pu is wide enough to take in part of the neighbours' states, so its weight in the filled states can be too high.", "These states are calculated without spin–orbit coupling, which would split Cs 5p.", "The remaining notes are on the crystal's structure and ground state.", "r²SCAN+U can choose the wrong magnetic order, or give one to a crystal that really has none."], "caution": "The crystal's structure or ground state is in some doubt; see the notes after the results.", "values": {"filled_shells": {"Cs 5p": {"electrons_per_atom": 5.9, "centre_eV": -9.89, "lower_mark_eV": -10.0, "upper_mark_eV": -9.8}, "Pu 6d": {"electrons_per_atom": 1.0, "centre_eV": -6.32, "lower_mark_eV": -7.6, "upper_mark_eV": -1.0}, "Pu 5f": {"electrons_per_atom": 5.2, "centre_eV": -1.33, "lower_mark_eV": -3.3, "upper_mark_eV": -0.9}, "F 2p": {"electrons_per_atom": 5.5, "centre_eV": -6.35, "lower_mark_eV": -7.3, "upper_mark_eV": -5.7}}, "shares_within_0.3_eV_of_the_valence_band_top_percent": {"Pu 6d": 37, "Pu 5f": 26, "F 2p": 7, "the rest": 30}, "shares_within_0.3_eV_of_the_conduction_band_bottom_percent": {"Pu 5f": 89, "F 2p": 4, "Pu 6d": 3, "the rest": 4}, "shares_of_the_highest_filled_state_percent": {"Pu 6d": 42, "Pu 5f": 24, "F 2p": 7, "the rest": 27}, "shares_of_the_lowest_empty_state_percent": {"Pu 5f": 94, "F 2p": 3, "Pu 6d": 1, "the rest": 2}}, "structure": {"cell": {"a": 8.475, "c": 4.573}, "sites": [["Cs", "1a", 0, 0, 0], ["Pu", "3k", 0.4884, 0.5116, 0.5], ["F", "3j", 0.4941, 0.5059, 0], ["F", "3k", 0.168, 0.832, 0.5], ["F", "3k", 0.7909, 0.2091, 0.5]], "relaxed_in": "r²SCAN+U (U = 1 eV on Pu)", "starting_structure": "a calculated one from the Alexandria database"}, "ground_state": {"method": "r²SCAN+U", "program": "dft", "energy_above_hull_meV_per_atom": 125, "magnetic_order": "antiferromagnetic"}, "notes_on_the_results": {"notes": ["The highest energy at which Cs 5p holds most of the states is −9.66 eV, and the next band begins 1.65 eV above that.", "The remaining notes are on the crystal's structure and ground state.", "The crystal's relaxation began in space group P6/mmm with 13 atoms in the primitive cell, and didn't keep that symmetry.", "The lowest calculated mixture of competing phases rests on the fitted energy of Pu, with which that metal's compounds can be off by 1 eV for each of its atoms. Alloys and other metal-rich compounds of Pu are left out in r²SCAN+U, and one of them might lower the mixture.", "The ground state's moments on plutonium are the spins alone, without the orbital moments that spin–orbit coupling brings. The real moments on plutonium, and their order, may be quite different, or they may vanish.", "Against the structure on which the magnetic orders were first compared, the lowest one's relaxation strains the crystal by up to 2.9% and shifts atoms by up to 0.38 Å.", "The electrons with a U may settle in several states, and this is the lowest that a search found in this cell."]}, "run_times": {"this_property": ["r²SCAN+U single point with density of states (26 atoms, 4×4×4 k-mesh, 8×8×8 k-mesh for the density of states, spin-polarised): 3.1 min on 16 vCPUs (AMD EPYC)."]}}